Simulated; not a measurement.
{"formula": "Co3Cu2Ga8", "space_group": "Cmmm", "property": "Bader charges", "method": {"name": "r²SCAN, with Bader's analysis of the density", "program": "our DFT code", "known_error": "In our tests on over 100 crystals, our DFT code's and VASP's mean charges of an element differed by 0.01 e in the median, and by about 0.3 e at most, in perchlorates, where our DFT code's match a calculation with all the electrons."}, "notes": ["Sites are numbered by element in the order of the structure's list, and are given only where an element's atoms differ by 0.05 e or more.", "A Bader charge is not an oxidation state: in a salt it's usually smaller, and in an alloy it also counts how the atoms share the space.", "Our own script averages the atoms' charges, and gives any maximum of the density on a bond between two like atoms of a non-metal or metalloid to those atoms.", "Electrons between the atoms, as in an electride, count as an atom's unless the density has a maximum there.", "The remaining notes are on the crystal's structure and ground state.", "r²SCAN puts the magnetic metals Cr, Fe and Co too low in energy beside many of their compounds, so one that has been made can seem unstable, most of all where that element is among its competing phases."], "values": {"mean_charges_e": {"Co": -0.45, "Cu": -0.42, "Ga": 0.27}, "charges_of_unlike_sites_e": {"Co1": -0.22, "Co2": -0.56}, "mean_basin_volumes_Å3": {"Co": 12.9, "Cu": 14.1, "Ga": 14.6}}, "structure": {"cell": {"a": 8.016, "b": 11.387, "c": 4.025}, "sites": [["Co", "2a", 0, 0, 0], ["Co", "4h", 0.2404, 0, 0.5], ["Cu", "4i", 0, 0.2459, 0], ["Ga", "4j", 0, 0.1268, 0.5], ["Ga", "4j", 0, 0.3832, 0.5], ["Ga", "8p", 0.2386, 0.3799, 0]], "relaxed_in": "r²SCAN", "starting_structure": "a calculated one from the Alexandria database"}, "ground_state": {"method": "r²SCAN", "program": "our DFT code", "energy_above_hull_meV_per_atom": 62, "magnetic_order": "none"}, "run_times": {"this_property": ["Our DFT code, r²SCAN single point with Bader charges (13 atoms, 432 k-points): 75 s on 4 vCPUs (Intel Xeon)."]}}